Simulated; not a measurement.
{"formula": "Hf3Zr3Al2", "space_group": "R32", "property": "magnetic ground state among collinear orders", "method": {"name": "r²SCAN", "program": "dft", "known_error": "On metals with no moment on V to Ni or in an f shell in our tests, it told rightly whether a magnet has a net moment or is an antiferromagnet in 4 of 7, gave moments to 7 of 18 that have no magnetic order, and made weak magnets' moments several times too large. Its competing phases and elements may have used any of our builds. Put on one zero, their energies agreed within 0.13 meV per atom in nine of ten, but about one magnetic run in fifty ended in another state."}, "notes": ["The moments are spins alone, and a site's is that within a sphere whose radius is about 0.4 of its atom's shortest bond.", "The polarisation is averaged over about 0.1 eV.", "The values leave out spin–orbit coupling."], "caution": "Some of these results are doubtful; see the notes after them.", "structure": {"cell": {"a": 7.791, "c": 9.537}, "sites": [["Hf", "9d", 0.7508, 0, 0], ["Zr", "9e", 0.2506, 0, 0.5], ["Al", "6c", 0, 0, 0.2487]], "relaxed_in": "r²SCAN", "starting_structure": "a calculated one from the Alexandria database"}, "values": {"magnetic_order": "ferromagnetic", "kind_of_order_is_decided_in_this_method": false, "net_moment_μB_per_formula_unit": 0.43, "magnetisation_T": 0.03, "site_moments_μB": {"Zr": 0.06}, "spin_polarisation_at_fermi_level_percent": 19, "list_of_orders": [{"order": "parallel spins", "energy_meV_per_magnetic_atom": 0}, {"order": "no moments", "energy_meV_per_magnetic_atom": 3.8}]}, "ground_state": {"method": "r²SCAN", "program": "dft", "energy_above_hull_meV_per_atom": 99}, "notes_on_the_results": {"notes": ["By their coarse meshes of k-points, the list's energies can be several meV off.", "The magnetic order is undecided, since the lowest states are too close to rank with confidence. One of them has no moments, and the values are for another. DFT often gives a metal weak moments that the real one lacks, so this one's may not be real.", "No state is clearly lower than this one, of those found from eight collinear starts. The list's distances and energies, per Zr, are from rougher runs with fewer k-points, on the structure relaxed from parallel spins. With the full k-points, and relaxed only where that promised a gain, the best other state lies 1.1 meV per Zr higher. One rougher run, whose opposed spins are slight within the atomic spheres, ended 3.7 meV per Zr above parallel spins, and isn't counted among the other states.", "Its states at the Fermi level have no value with spin–orbit coupling, since the ground state and the further runs with it and without it don't all have the same net moment, which may or may not be the coupling's doing."]}}